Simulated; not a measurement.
{"formula": "CsNa2TiCl6", "space_group": "P1", "property": "magnetic ground state among collinear orders", "method": {"name": "r²SCAN+U+rVV10 (U = 1.4 eV on Ti)", "program": "dft", "known_error": "On oxides and halides with a U in our tests, it told rightly whether a magnet has a net moment or is an antiferromagnet in 158 of 184, missed measured ordered moments by 0.3 μB on average, and gave an order to 10 of 11 that really have none. Its competing phases and elements may have used any of our builds. Put on one zero, their energies agreed within 0.13 meV per atom in nine of ten, but about one magnetic run in fifty ended in another state."}, "notes": ["The moments are spins alone, and a site's is that within a sphere whose radius is about 0.4 of its atom's shortest bond.", "In our tests on five chlorides and bromides, the gap in r²SCAN with a U was up to 1.5 eV too narrow.", "A U can give moments to a compound with one d electron that really has none, as it does the metal SrVO₃, and VO₂, whose ions really pair."], "caution": "Some of these results are doubtful; see the notes after them.", "values": {"magnetic_order": "ferromagnetic", "kind_of_order_is_decided_in_this_method": false, "net_moment_μB_per_formula_unit": 1.0, "magnetisation_T": 0.043, "site_moments_μB": {"Ti": 0.84}, "list_of_orders": [{"order": "parallel spins", "energy_meV_per_magnetic_atom": 0}, {"order": "spins opposed in all of the Ti–Ti pairs at 6.96 Å and all at 7.53 Å", "energy_meV_per_magnetic_atom": 0.1}, {"order": "spins opposed in half of the Ti–Ti pairs at 6.96 Å and none at 7.53 Å", "energy_meV_per_magnetic_atom": 0.1}, {"order": "spins opposed in none of the Ti–Ti pairs at 6.96 Å and all at 7.53 Å", "energy_meV_per_magnetic_atom": 0.1}]}, "structure": {"cell": {"a": 6.959, "b": 6.965, "c": 7.55, "alpha": 90.01, "beta": 117.63, "gamma": 119.76}, "sites": [["Cs", "1a", 0, 0, 0], ["Na", "1a", 0.5243, 0.265, 0.7808], ["Na", "1a", 0.5743, 0.7877, 0.3681], ["Ti", "1a", 0.8986, 0.4501, 0.3485], ["Cl", "1a", 0.0508, 0.4843, 0.1075], ["Cl", "1a", 0.0612, 0.2403, 0.563], ["Cl", "1a", 0.3176, 0.8304, 0.5584], ["Cl", "1a", 0.5418, 0.0569, 0.1092], ["Cl", "1a", 0.6238, 0.5676, 0.1078], ["Cl", "1a", 0.7393, 0.5091, 0.5659]], "relaxed_in": "r²SCAN+U+rVV10 (U = 1.4 eV on Ti)", "starting_structure": "a calculated one from the Alexandria database"}, "ground_state": {"method": "r²SCAN+U+rVV10", "program": "dft", "energy_above_hull_meV_per_atom": 73}, "notes_on_the_results": {"notes": ["By their coarse meshes of k-points, the list's energies can be several meV off.", "The lowest orders that were compared lie within 1 meV per magnetic atom of each other, so in this method the crystal would order only below about 10 K, if at all, unless other pairs of spins couple more strongly.", "The magnetic order is undecided, since the lowest states are too close to rank with confidence. One of them has opposed spins and no net moment, and the values are for another.", "This is the lowest state found from nine collinear starts. The list's distances and energies, per Ti, are from rougher runs with fewer k-points, on the structure relaxed from parallel spins. With the full k-points, and relaxed only where that promised a gain, the best other state lies 0.1 meV per Ti higher. The gap depends on the order: in r²SCAN+U+rVV10 and on the same k-points, another state, with opposed spins and no net moment, has a gap that is 0.08 eV wider. The list leaves out further states, from +0.1 up.", "The electrons with a U may settle in several states, and this is the lowest that a search found in this cell."]}}